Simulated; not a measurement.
{"formula": "Ca2FeWO6", "space_group": "P2_1/c", "property": "relaxed structure and formation energy", "method": {"name": "r²SCAN+U (U = 2.5 eV on Fe and 3 eV on W)", "program": "dft", "known_error": "On oxides and halides with a U in our tests, it missed measured formation enthalpies by 0.03 eV per atom and volumes by 1% on average. Its competing phases and elements may have used any of our builds. Put on one zero, their energies agreed within 0.13 meV per atom in nine of ten, but about one magnetic run in fifty ended in another state."}, "notes": ["A learned potential took the relaxation's first steps, and DFT finished it. No distortion of lower symmetry was looked for, except any that an order of spins or orbitals brings, so the crystal may be unstable against one.", "The values with spin–orbit coupling rest on a further run, with no atom moved and the spins started along c. All the others leave it out.", "The hull is built from a list of measured and predicted phases of these elements, in the same method. Most of those were relaxed by a learned potential and then loosely by DFT, which in a few left the potential's cell as it was.", "The energies of the metals with a U, and of O₂, F₂ and Cl₂, each have a shift that is fitted to measured formation enthalpies.", "A label such as O1 counts that element's sites, in the structure's order.", "The formation energy is relative to fcc Ca, Fe's fitted energy, W's fitted energy and O₂'s fitted energy.", "Its gap is called direct or indirect in the zone of the magnetic cell, which is twice as large as the crystal's primitive cell and folds its bands.", "The formation energy isn't corrected for spin–orbit coupling.", "In our tests on oxides, the gap in r²SCAN with a U missed measured ones by 0.5 eV on average, and was about as often too wide as too narrow.", "r²SCAN+U can choose the wrong magnetic order, or give one to a crystal that really has none."], "caution": "Some of these results are doubtful; see the notes after them.", "values": {"formation_energy_eV_per_atom": -2.678, "energy_above_hull_meV_per_atom": 0, "band_gap_eV": 1.77, "gap_is_direct": false, "least_direct_gap_eV": 1.88, "density_g_per_cm3": 5.85, "volume_Å3_per_atom": 11.8, "magnetic_order": "antiferromagnetic", "kind_of_order_is_decided_in_this_method": true, "net_moment_μB_per_formula_unit": 0.0, "band_gap_with_spin_orbit_eV": 1.72, "dimensions_of_bonding": 3, "is_polar": false, "nearest_neighbours_Å": {"W–O": 1.92, "Fe–O": 2.06, "Ca–O": 2.33}, "neighbours": {"Ca": "8 O at 2.33 to 2.73 Å [1 more O at 3.22 Å]", "Fe": "6 O (2 at 2.06, 2 at 2.16 and 2 at 2.17 Å) [FeO₆ octahedron, angles 87 to 93°]", "W": "6 O (4 at 1.92 and 2 at 1.93 Å) [WO₆ octahedron]", "O1": "1 W at 1.93 Å, 1 Fe at 2.06 Å (W–O–Fe 147°) and 2 Ca at 2.33 and 2.40 Å", "O2": "1 W at 1.92 Å, 1 Fe at 2.16 Å and 3 Ca (1 at 2.34, 1 at 2.58 and 1 at 2.65 Å)", "O3": "1 W at 1.92 Å, 1 Fe at 2.17 Å and 3 Ca (1 at 2.36, 1 at 2.57 and 1 at 2.73 Å)"}, "shortest_distances_of_other_pairs_Å": {"Ca–Fe": 3.13, "Ca–W": 3.16, "Ca–Ca": 3.82, "Fe–W": 3.82}, "lowest_mixture_of_other_formulas": [{"formula": "Ca3WO6", "space_group": "R-3", "share_of_atoms": 0.5, "formation_energy_eV_per_atom": -3.064, "structure_is_from": "the Materials Project"}, {"formula": "CaWO4", "space_group": "I4_1/a", "share_of_atoms": 0.3, "formation_energy_eV_per_atom": -2.815, "structure_is_from": "the Materials Project"}, {"formula": "Fe3O4", "space_group": "Imma", "share_of_atoms": 0.175, "formation_energy_eV_per_atom": -1.65, "structure_is_from": "the Materials Project"}, {"formula": "Fe", "share_of_atoms": 0.025}], "energy_above_that_mixture_meV_per_atom": -13}, "structure": {"cell": {"a": 5.445, "b": 5.675, "c": 9.448, "beta": 126.05}, "sites": [["Ca", "4e", 0.2629, 0.0599, 0.7473], ["Fe", "2a", 0, 0, 0], ["W", "2d", 0.5, 0, 0.5], ["O", "4e", 0.1588, 0.0317, 0.2576], ["O", "4e", 0.261, 0.6847, 0.0471], ["O", "4e", 0.3723, 0.2181, 0.0528]], "relaxed_in": "r²SCAN+U (U = 2.5 eV on Fe and 3 eV on W)", "before_relaxation": {"source": "a calculated one from the Materials Project", "space_group": "P2_1/c", "cell": {"a": 5.507, "b": 5.652, "c": 9.636, "beta": 124.71}, "sites": [["Ca", "4e", 0.2591, 0.0562, 0.7467], ["Fe", "2a", 0, 0, 0], ["W", "2d", 0.5, 0, 0.5], ["O", "4e", 0.1653, 0.0344, 0.2649], ["O", "4e", 0.2605, 0.6926, 0.0495], ["O", "4e", 0.3737, 0.2153, 0.0569]]}}, "notes_on_the_results": {"notes": ["Through its 8 O, Ca shares faces with 1 Fe and 1 W, edges with 4 Ca, 2 Fe and 2 W, and corners with 6 Ca, 1 Fe and 1 W. Through its 6 O, Fe shares faces with 2 Ca, edges with 4 Ca, and corners with 2 Ca and 6 W. Through its 6 O, W shares faces with 2 Ca, edges with 4 Ca, and corners with 2 Ca and 6 Fe.", "The Ca₃WO₆ in the mixture lies 8 meV per atom below a measured form, which is in space group P2_1/c (COD 1563081).", "Another structure of this formula, one from the Materials Project in space group P-1, lies 27 meV per atom above the crystal.", "The lowest calculated mixture of competing phases rests on the fitted energy of Fe, with which that metal's compounds are usually off by 0.1 eV for each of its atoms, and seldom by over 0.3. Alloys and other metal-rich compounds of Fe are left out in r²SCAN+U, and one of them might lower the mixture.", "Occupations of the d shells' natural orbitals, out of 1 for each spin, with U = 2.5 eV on Fe and 3 eV on W: Fe, majority 1.00 × 2, 0.99 × 3 and minority 0.96, 0.13, 0.09, 0.04 × 2; W, 0.40 × 2, 0.36, 0.34 × 2 in both spins.", "The electrons with a U may settle in several states, and this is the lowest that a search found in this cell."]}, "run_times": {"relaxation_and_ground_state": ["The learned potential PET-OMat, first guess at the structure, which DFT may not use (20 atoms): 7 s on 4 vCPUs (Intel Xeon).", "r²SCAN+U single point, 3 runs (20 atoms, spin-polarised): from 17 s to 43 s (both of those: 36 k-points) on 4 vCPUs (Intel Xeon 6975P-C), summing to 79 s.", "r²SCAN+U single point, 2 runs (20 atoms, spin-polarised): 16 s (168 k-points) and 30 s (192 k-points) on 16 vCPUs (AMD EPYC).", "r²SCAN+U single point, 2 runs (40 atoms, 12 k-points, spin-polarised, light settings): 3 s each on one H100 GPU.", "r²SCAN+U search for the lowest filling of the orbitals (20 atoms, 12 k-points, spin-polarised, light settings): 7.8 min on 4 vCPUs (Intel Xeon Platinum 8259CL).", "r²SCAN+U search for the lowest filling of the orbitals (40 atoms, 9 k-points, spin-polarised, light settings): 30 s on 16 vCPUs (AMD EPYC).", "r²SCAN+U relaxation (20 atoms, 36 k-points, spin-polarised, 6 steps): 5 s on one H100 GPU.", "r²SCAN+U single point, 5 runs (20 atoms, light settings): from 10 s (36 k-points) to 25 s (48 k-points, spin-polarised) on 4 vCPUs (AMD EPYC), summing to 78 s.", "r²SCAN+U single point, 8 runs (spin-polarised): from 10 s (20 atoms, 36 k-points, light settings) to 67 s (40 atoms, 96 k-points) on 16 vCPUs (AMD EPYC), summing to 3.6 min.", "r²SCAN+U single point with band energies, 3 runs (40 atoms, spin-polarised): from 17 s (18 k-points, bands at 12 k-points) to 78 s (96 k-points, bands at 61 k-points) on 16 vCPUs (AMD EPYC), summing to 2.5 min.", "r²SCAN+U+SOC single point with band energies (40 atoms, 18 k-points, bands at 12 k-points): 6.0 min on 16 vCPUs (AMD EPYC).", "Together these used 4.3 vCPU-hours and 11 s of an H100."]}}